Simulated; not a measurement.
{"subject": "Diffusion of one Cu adatom at a B step (with a triangular microfacet) of Os(0001)", "series": ["Adatoms at a B step (with a triangular microfacet) of Os(0001), in which the adatom changes", "Cu adatoms at a B step (with a triangular microfacet) of metals' close-packed faces, in which the substrate's metal changes"], "substrate": "The cell has Os₁₀₈ and one adatom, in 8.19 × 19.40 Å at 90°, and is 24.8 Å high. It was cut from the hcp crystal (a = 2.731 Å in r²SCAN+rVV10, and r²SCAN+rVV10's c/a of 1.578), with close-packed rows along x, and its lowest 54 atoms are held. The slab is the vicinal (1 0 -1 8) face, whose straight steps have no kinks and lie only four or five rows apart. The clean slab was relaxed in each semilocal method, also from one random shake, which found nothing lower by over 0.02 eV. No other reconstruction was tried, whatever the real face does.", "method": {"r²SCAN+rVV10": "Plane-wave PAW in the DFT code, with a cutoff of 570 eV (the middle of a smooth one), 4 × 2 k-points shifted off Γ, Gaussian smearing of 0.15 eV extrapolated to zero, and a dipole correction. Sites and saddles were run without spin, unless a test of each found a lower magnetic state. Each site and saddle is converged to 0.03 eV/Å on DFT's own forces, and each saddle's DFT curvature along its path is negative or nearly zero, unless a doubt says otherwise. Forces had an SCF tolerance of 1e-6 eV an atom, which is looser than the default. Each energy had the default, and the program's search for lower electronic states.", "PBEsol": "Converged in the same way at its own lattice constant (-0.1%), with a cutoff of 420 eV. Its points began at r²SCAN+rVV10's, and it had no search of its own for other sites or paths.", "RPBE": "Converged in the same way at its own lattice constant (+1.2%), with a cutoff of 420 eV. Its points began at r²SCAN+rVV10's, and it had no search of its own for other sites or paths.", "search": "The learned potential PET-MAD-S v1.6.0, corrected to this case's 29 r²SCAN+rVV10 points, proposed the structures. From 19 unlike places it found 8 sites and traced 7 paths between sites, and 3 exchanges with one surface atom, of which DFT followed the lowest if it came within about 0.6 eV of the hops. Every energy here is DFT's, but which sites a saddle joins, and the stability of each point in other directions, rest on that corrected potential. An exchange that DFT didn't follow can still end far below the adatom's lowest site.", "left_out": "The energies have no zero-point or thermal part, and no spin–orbit coupling. The cell is neutral, and the surface has no defects but those named."}, "known_errors": ["Against 5 measured barriers along steps, r²SCAN+rVV10's median error is 35% (0.27 eV), and against 10 measured Ehrlich–Schwoebel barriers it is 0.15 eV (120% of their mean size), with 0.68 eV the worst. PBEsol's are 39% and 136%, and RPBE's 30% and 98%. Always guessing the median measured value would err by 18% and 0.05 eV (44%), so both miss our marks. It was noticed afterwards that one measured descent probably counts from a trap at the step's brink. Counted so, r²SCAN+rVV10's median error falls to 0.10 eV (85%), which still misses. Real steps have kinks, at which descent can be easier. On flat faces, mostly of metals, r²SCAN+rVV10's barriers have a median error of 26% against 87 measurements, which misses our mark of 20%.", "Against 26 measured adsorption energies of metal atoms, nearly all on metals, r²SCAN+rVV10's median error is 26% (0.53 eV; always guessing the measured median gives 15%), and it binds too strongly in 21. That misses our mark of 10%.", "A harder search from other starts, begun on another potential, was made for 7 random cases of this sort (1 slower one had not ended, and may do worse). It changed none of 27 barriers by over 0.03 eV, and 1 more had a value in only one of the searches. Rearranged structures are only met by chance, and it met one over 0.1 eV below the usual search's lowest in none of those cases.", "In 4 random cases at steps, one more layer with a finer k-mesh and more vacuum changed barriers by a mean of 0.02 eV (4% of their mean size) and at most 0.05 eV, and adsorption energies by a mean of 0.01 eV (1% or less of their mean size) and at most 0.01 eV. It changed one case's Ehrlich–Schwoebel barriers by more, from +0.09 to -0.06 eV by a hop, and from -0.07 to -0.16 by exchange. Wider terraces weren't tried. "], "meanings": "An adsorption energy is from the clean slab and the free atom, and is negative where the atom binds. The terrace's hop runs along the step, between the first and second rows behind the edge's own. A barrier for descending counts from the lowest site at the brink, or from the terrace's if the brink has none. An Ehrlich–Schwoebel barrier is the descent's saddle less that of the terrace's hop. In an exchange the adatom takes the place of an atom of the edge, and pushes it out to the step's foot. Exchange on the terrace and along the foot isn't covered, though on some (100) faces it is the terrace's easier move.", "energies_eV": {"barrier for hopping on the terrace": {"r²SCAN+rVV10": 0.17, "PBEsol": 0.168, "RPBE": 0.136}, "barrier for hopping along the step's foot": {"r²SCAN+rVV10": 0.504, "PBEsol": 0.526, "RPBE": 0.439}, "barrier for descending by a hop": {"r²SCAN+rVV10": 0.475, "PBEsol": 0.468, "RPBE": 0.381}, "Ehrlich–Schwoebel barrier, by a hop": {"r²SCAN+rVV10": 0.345, "PBEsol": 0.314, "RPBE": 0.245}, "energy at the step's foot, from the terrace": {"r²SCAN+rVV10": -0.508, "PBEsol": -0.546, "RPBE": -0.37}, "adsorption energy at the step's foot": {"r²SCAN+rVV10": -4.283, "PBEsol": -4.268, "RPBE": -3.265}}, "agreement_between_methods": ["The barrier for hopping along the step's foot spans 0.087 eV among these 3 methods, or 18% of their mean size.", "The adsorption energy at the step's foot spans 1.018 eV among these 3 methods, or 26% of their mean size.", "They agree on the sign of each energy that more than one of them gives."], "rates_per_second": {"about": "At 25, 100, 250 and 400 °C, for crossing one copy of that saddle from the site that its barrier counts from, by transition-state theory with no tunnelling or recrossing. Every method takes r²SCAN+rVV10's prefactors, which treat the adatom alone, on a held slab, as a quantum harmonic oscillator. The prefactors haven't been checked against measurements, and an error of 0.1 eV in a barrier changes a rate 49-fold at 25 °C and 5.6-fold at 400 °C.", "hopping on the terrace": {"prefactor": "2.3e12, 2.3e12, 2.3e12, 2.3e12 (from vibrations of 2.8, 2.9 and 6.1 THz at the site, and 3.5 and 6.2 THz across the saddle)", "note": "The barrier is under 3 kT from 400 °C in r²SCAN+rVV10, PBEsol and RPBE. The motion is then no longer by separate hops, and the rate is only a scale.", "r²SCAN+rVV10": "3.0e9, 1.1e10, 5.2e10, 1.2e11", "PBEsol": "3.3e9, 1.2e10, 5.4e10, 1.2e11", "RPBE": "1.1e10, 3.3e10, 1.1e11, 2.2e11", "fastest_over_slowest": "3.8, 2.9, 2.1, 1.8"}, "hopping along the step's foot": {"prefactor": "1.8e12, 1.8e12, 1.8e12, 1.8e12 (from vibrations of 2.1, 3.7 and 6.0 THz at the site, and 4.9 and 5.5 THz across the saddle)", "r²SCAN+rVV10": "5.4e3, 2.8e5, 2.5e7, 3.0e8", "PBEsol": "2.3e3, 1.4e5, 1.5e7, 2.1e8", "RPBE": "6.8e4, 2.1e6, 1.1e8, 9.2e8", "fastest_over_slowest": "30, 15, 6.9, 4.5"}, "descending by a hop": {"prefactor": "2.0e12, 2.0e12, 2.0e12, 2.0e12 (from vibrations of 2.5, 2.7 and 6.2 THz at the site, and 3.6 and 6.0 THz across the saddle)", "r²SCAN+rVV10": "1.9e4, 7.6e5, 5.3e7, 5.5e8", "PBEsol": "2.4e4, 9.5e5, 6.2e7, 6.2e8", "RPBE": "7.2e5, 1.4e7, 4.2e8, 2.8e9", "fastest_over_slowest": "39, 19, 8, 5.1"}}, "sites_and_saddles_in_r²SCAN+rVV10": {"terrace site": {"nearest_neighbours_A": "3 Os at 2.51", "distance_beyond_the_edge's_row_A": -3.8, "height_over_the_edge's_row_A": 1.95, "most_displaced_atom_of_the_slab": "Os, by 0.04 Å", "adatom's_Bader_charge_e": 0.15, "adatom's_Hirshfeld_moment_muB": 0.0, "change_in_the_work_function_eV": -0.27, "atoms_around_the_adatom_A": "Cu 0.00 0.00 0.00; Os -1.40 -0.39 -2.04; Os 1.40 -0.39 -2.04; Os 0.00 2.00 -1.51; Os 0.00 -2.65 -2.57; Os -2.74 1.96 -1.54; Os 2.74 1.96 -1.54; Os 0.00 0.89 -3.90"}, "saddle on the terrace": {"energy_over_the_terrace_site_eV": 0.17, "nearest_neighbours_A": "2 Os at 2.44", "distance_beyond_the_edge's_row_A": -3.38, "height_over_the_edge's_row_A": 2.01, "most_displaced_atom_of_the_slab": "Os, by 0.05 Å", "adatom's_Bader_charge_e": 0.16, "adatom's_Hirshfeld_moment_muB": 0.0, "change_in_the_work_function_eV": -0.3, "adatom's_rough_share_of_the_motion_along_the_path": 0.99, "atoms_around_the_adatom_A": "Cu 0.00 0.00 0.00; Os 0.66 -0.80 -2.21; Os -0.76 1.61 -1.68; Os 1.99 1.56 -1.67; Os -2.09 -0.76 -2.19; Os 0.63 3.75 -1.21; Os 3.37 -0.76 -2.21; Os -0.74 0.49 -4.06; Os -0.74 -3.05 -2.73; Os -3.48 1.56 -1.69"}, "site at the brink": {"energy_over_the_terrace_site_eV": 0.04, "nearest_neighbours_A": "3 Os at 2.52", "distance_beyond_the_edge's_row_A": -1.51, "height_over_the_edge's_row_A": 1.99, "most_displaced_atom_of_the_slab": "Os, by 0.03 Å", "adatom's_Bader_charge_e": 0.13, "adatom's_Hirshfeld_moment_muB": 0.0, "change_in_the_work_function_eV": -0.3, "atoms_around_the_adatom_A": "Cu 0.00 0.00 0.00; Os 1.39 -0.28 -2.08; Os -1.39 -0.28 -2.08; Os 0.00 1.94 -1.61; Os 0.00 -2.59 -2.60; Os 2.74 1.92 -1.60; Os -2.74 1.92 -1.60; Os 0.00 0.96 -3.93"}, "saddle of the descent by a hop": {"energy_over_the_terrace_site_eV": 0.515, "nearest_neighbours_A": "1 Os at 2.43, 1 Os at 2.44", "distance_beyond_the_edge's_row_A": 1.28, "height_over_the_edge's_row_A": 1.55, "most_displaced_atom_of_the_slab": "Os, by 0.06 Å", "adatom's_Bader_charge_e": 0.08, "adatom's_Hirshfeld_moment_muB": 0.0, "change_in_the_work_function_eV": -0.2, "adatom's_rough_share_of_the_motion_along_the_path": 1.0, "atoms_around_the_adatom_A": "Cu 0.00 0.00 0.00; Os 1.42 -0.88 -1.77; Os -1.42 -0.88 -1.77; Os 0.00 0.51 -3.54; Os 0.00 -3.06 -2.28; Os -1.37 2.78 -3.14; Os 1.37 2.78 -3.14"}, "site at the step's foot": {"energy_over_the_terrace_site_eV": -0.508, "nearest_neighbours_A": "1 Os at 2.47, 2 Os at 2.66, 2 Os at 2.70", "distance_beyond_the_edge's_row_A": 2.35, "height_over_the_edge's_row_A": -0.04, "most_displaced_atom_of_the_slab": "Os, by 0.08 Å", "adatom's_Bader_charge_e": 0.13, "adatom's_Hirshfeld_moment_muB": 0.0, "change_in_the_work_function_eV": -0.05, "atoms_around_the_adatom_A": "Cu 0.00 0.00 0.00; Os 0.00 -0.91 -2.29; Os 1.37 1.39 -1.80; Os -1.38 1.39 -1.80; Os 1.37 -2.28 -0.47; Os -1.37 -2.28 -0.47; Os 2.74 -0.89 -2.23; Os -2.74 -0.89 -2.23; Os 0.00 3.72 -1.31; Os 0.00 1.10 -4.03"}, "saddle along the step's foot": {"energy_over_the_terrace_site_eV": -0.004, "nearest_neighbours_A": "1 Os at 2.43, 1 Os at 2.45, 2 Os at 2.84", "distance_beyond_the_edge's_row_A": 2.38, "height_over_the_edge's_row_A": 0.07, "most_displaced_atom_of_the_slab": "Os, by 0.08 Å", "adatom's_Bader_charge_e": 0.18, "adatom's_Hirshfeld_moment_muB": 0.0, "change_in_the_work_function_eV": -0.08, "adatom's_rough_share_of_the_motion_along_the_path": 0.98, "atoms_around_the_adatom_A": "Cu 0.00 0.00 0.00; Os 0.00 1.43 -1.97; Os 0.00 -2.38 -0.58; Os 1.37 -0.90 -2.32; Os -1.37 -0.90 -2.32; Os 2.73 1.38 -1.94; Os -2.73 1.38 -1.94; Os 2.73 -2.32 -0.58; Os -2.73 -2.32 -0.58"}}, "clean_surface": {"work_function_eV": {"r²SCAN+rVV10": 5.12, "PBEsol": 5.12, "RPBE": 4.86}}, "free_atom": {"moment_muB": {"r²SCAN+rVV10": 1.0, "PBEsol": 1.0, "RPBE": 1.0}}, "run_times": ["r²SCAN+rVV10 relaxation of a bulk metal in the DFT code (2 atoms): 18 s on 8 vCPUs (AMD EPYC).", "r²SCAN+rVV10 relaxation of a clean slab (108 atoms): 79 s on one H100.", "search for sites and paths on the learned potential PET-MAD-S v1.6.0 (109 atoms): 456 s on 8 vCPUs (AMD EPYC).", "r²SCAN+rVV10 single points that steer the search in the DFT code, 4 runs (109 atoms): 24 to 33 s each on one H100.", "search for sites and paths on the learned potential PET-MAD-S v1.6.0, corrected to the DFT points so far, 3 runs (109 atoms): 245 to 587 s each on 8 vCPUs (AMD EPYC, Intel Xeon).", "r²SCAN+rVV10 points that settle a minimum, and its search for lower states, in the DFT code, 3 runs (109 atoms): 90 to 98 s each on one H100.", "r²SCAN+rVV10 points that settle a saddle, and its search for lower states, in the DFT code, 3 runs (109 atoms): 96 to 112 s each on one H100.", "r²SCAN+rVV10 single point of a clean slab, with the search for lower states, in the DFT code (108 atoms): 69 s on one H100.", "r²SCAN+rVV10 states of a free atom in the DFT code (1 atoms): 40 s on 8 vCPUs (AMD EPYC).", "r²SCAN+rVV10 single points for the adatom's vibrations in the DFT code, 6 runs (109 atoms): 40 to 66 s each on one H100.", "PBEsol relaxation of a bulk metal in the DFT code (2 atoms): 9 s on 8 vCPUs (AMD EPYC).", "PBEsol relaxation of a clean slab, 2 runs (108 atoms): 11 to 28 s each on one H100.", "PBEsol single point of a clean slab, with the search for lower states, in the DFT code (108 atoms): 27 s on one H100.", "PBEsol states of a free atom in the DFT code (1 atoms): 11 s on 8 vCPUs (AMD EPYC).", "PBEsol points that settle a minimum, and its search for lower states, in the DFT code, 3 runs (109 atoms): 33 to 39 s each on one H100.", "PBEsol points that settle a saddle, and its search for lower states, in the DFT code, 3 runs (109 atoms): 45 to 58 s each on one H100.", "RPBE relaxation of a bulk metal in the DFT code (2 atoms): 9 s on 8 vCPUs (AMD EPYC).", "RPBE relaxation of a clean slab, 2 runs (108 atoms): 10 to 28 s each on one H100.", "RPBE single point of a clean slab, with the search for lower states, in the DFT code (108 atoms): 32 s on one H100.", "RPBE states of a free atom in the DFT code (1 atoms): 11 s on 8 vCPUs (AMD EPYC).", "RPBE points that settle a minimum, and its search for lower states, in the DFT code, 3 runs (109 atoms): 39 to 58 s each on one H100.", "RPBE points that settle a saddle, and its search for lower states, in the DFT code, 3 runs (109 atoms): 47 to 50 s each on one H100."]}